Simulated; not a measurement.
{"formula": "Y5MgRh6", "space_group": "Immm", "property": "Bader charges", "method": {"name": "r²SCAN, with Bader's analysis of the density", "program": "our DFT code", "known_error": "In our tests on over 100 crystals, our DFT code's and VASP's mean charges of an element differed by 0.01 e in the median, and by about 0.3 e at most, in perchlorates, where our DFT code's match a calculation with all the electrons."}, "notes": ["A Bader charge is not an oxidation state: in a salt it's usually smaller, and in an alloy it also counts how the atoms share the space.", "Our own script averages the atoms' charges, and gives any maximum of the density on a bond between two like atoms of a non-metal or metalloid to those atoms.", "Electrons between the atoms, as in an electride, count as an atom's unless the density has a maximum there."], "values": {"mean_charges_e": {"Y": 1.6, "Mg": 1.55, "Rh": -1.59}, "mean_basin_volumes_Å3": {"Y": 14.2, "Mg": 6.1, "Rh": 25.4}}, "structure": {"cell": {"a": 4.755, "b": 6.781, "c": 14.224}, "sites": [["Y", "2a", 0, 0, 0], ["Y", "4i", 0, 0, 0.3433], ["Y", "4j", 0.5, 0, 0.1699], ["Mg", "2d", 0.5, 0, 0.5], ["Rh", "4h", 0, 0.2543, 0.5], ["Rh", "8l", 0, 0.2502, 0.1656]], "relaxed_in": "r²SCAN", "starting_structure": "a calculated one from the Alexandria database"}, "ground_state": {"method": "r²SCAN", "program": "our DFT code", "energy_above_hull_meV_per_atom": 0, "magnetic_order": "none"}, "run_times": {"this_property": ["Our DFT code, r²SCAN single point with Bader charges (12 atoms, 432 k-points): 11 s on 16 vCPUs (AMD EPYC)."]}}